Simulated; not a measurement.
{"formula": "CoFe2Se4", "space_group": "C2/m", "property": "dilute substitutional solute", "of": {"solute": "Al"}, "method": {"name": "r²SCAN supercell, relaxed in a fixed cell and corrected for its strain", "program": "dft", "known_error": "In pure non-magnetic metals, plain r²SCAN missed 22 measured heats of solution by 0.13 eV on average and up to 0.5, 32 changes of volume by 0.6 Å³ and up to 3.8, with transition metals' the worst, and 18 bindings with a vacancy by 0.07 eV and up to 0.2, and all three heats at saturation were 0.3 to 0.7 eV too high; no compound was checked; no magnet was checked in this functional."}, "notes": ["One atom of Al took the place of one of Fe or Co or Se in an antiferromagnetic supercell of 56 atoms that repeats every 10.5 Å, and the atoms were relaxed in the fixed cell. Each of four unlike sites was calculated.", "An element's sites are numbered in the order in which the structure lists them.", "The remaining notes are on the crystal's structure and ground state.", "Without a U, r²SCAN can turn an insulating sulfide or selenide with moments into a metal, as r²SCAN did GaV₄S₈ in our tests, though most such metals had no gap in HSE06 either.", "r²SCAN can give a metal moments that are too large, or that the real one lacks, and can choose the wrong order."], "caution": "The crystal's structure or ground state is in some doubt; see the notes after the results.", "structure": {"cell": {"a": 14.817, "b": 3.375, "c": 7.089, "beta": 129.01}, "sites": [["Co", "2a", 0, 0, 0], ["Fe", "4i", 0.2281, 0, 0.3084], ["Se", "4i", 0.1222, 0, 0.4727], ["Se", "4i", 0.3797, 0, 0.0141]], "relaxed_in": "r²SCAN", "starting_structure": "a calculated one from the Materials Project"}, "values": {"replaces": "Fe", "heat_of_solution_from_its_element_eV": -1.57, "chemical_potential_of_the_replaced_atom_for_that_heat_from_its_element_eV": -0.56, "heat_of_solution_at_saturation_eV": 0.47, "change_of_volume_Å3_per_solute_atom": 6.0}, "ground_state": {"method": "r²SCAN", "program": "dft", "energy_above_hull_meV_per_atom": 99, "magnetic_order": "antiferromagnetic"}, "notes_on_the_results": {"notes": ["Its heat of solution on Fe is −1.57 eV, counted from fcc Al (space group Fm-3m), so dissolving it gives off heat. By these energies the host lies above a mixture of other phases, and so can't grow in equilibrium. The conditions that those would set stand in for its growth, with a chemical potential, counted from the element at 0 K, of −0.56 eV for Fe. The heat would be −1.42 eV on Co, 0.74 eV on Se2 and 0.83 eV on Se1. At saturation the heat on Fe is 0.47 eV, with chemical potentials, counted from the elements at 0 K, of −2.03 eV for Al and −0.56 eV for Fe, in equilibrium with solid Co₃Se₄ from the Materials Project, solid CoSe₂ from the Materials Project, solid Fe₄Se₅ from our own calculations and solid Al₂Se₃ from the Materials Project. That heat depends on how stable solid Fe₄Se₅ really is, for which only a predicted structure was used. The higher the heat at saturation, the less dissolves. The host lies 99 meV per atom above its competing phases of other formulas, and is taken as level with them for the chemical potentials, which is a convention: setting them by the host and some of those phases could move a heat by many times that much.", "With the Al on Fe, relaxing moves the nearest atoms: 5 Se by between 0.16 Å inwards and 0.09 Å outwards; 1 Co by 0.09 Å outwards. The Al ends 0.18 Å off the site, and as nearest neighbours has 5 Se at 2.45 to 2.49 Å and 1 Co at 2.77 Å. By the cell's stress and the host's bulk modulus, each atom of Al would swell the crystal by 6.0 Å³, or 30% of a mean atom's volume. The Al itself has next to no moment. The cell has a net moment of 3.34 μB.", "On Co the Al would change the volume by +8.4 Å³, and has 6 Se at 2.51 to 2.64 Å and 2 Fe at 2.74 Å. On Se2 it would change the volume by +10.4 Å³, ends 0.90 Å off the site, and has 2 Co at 2.33 Å, 2 Fe at 2.56 Å and 1 Se at 2.58 Å. On Se1 it would change the volume by −2.0 Å³, ends 0.61 Å off the site, and has 1 Co at 2.41 Å, 2 Se at 2.59 to 2.62 Å and 3 Fe at 2.61 to 2.76 Å.", "No site between the atoms was calculated. Each cell was relaxed again after the Al had been pushed 0.3 Å off its place, so that no symmetry could hold it. That gained no more than 0.02 eV. A lower form may still have been missed. Zero-point motion and the entropy of vibrations are left out.", "The remaining notes are on the crystal's structure and ground state.", "The crystal's relaxation moved far from the starting structure.", "Another structure of this formula, one from the Materials Project in space group Cm, lies 8 meV per atom below the crystal.", "In its magnetic order, a distortion strains the crystal by up to 0.3% and shifts atoms by up to 0.03 Å, which is averaged out in the structure that is given."]}, "run_times": {"this_property": ["Choice of a supercell: 2 s on 16 vCPUs (AMD EPYC).", "r²SCAN single point, 7 runs (spin-polarised): from 2.0 min (14 atoms, 600 k-points) to 25 min (56 atoms, 150 k-points) on 16 vCPUs (Intel Xeon), summing to 80 min.", "r²SCAN relaxation in a fixed cell, 12 runs (56 atoms, 18 k-points, spin-polarised): from 71 s (5 steps) to 4.8 min (8 steps) on 16 vCPUs, summing to 38 min.", "Together these used 31 vCPU-hours.", "Its runs, timed or not, include those on the perfect crystal, but not any shared ones behind its elements' energies and its competing phases."]}}